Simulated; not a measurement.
{"formula": "HfO2", "space_group": "Pbca", "property": "phonon spectrum", "method": {"name": "harmonic phonons by finite displacements in r²SCAN", "program": "The DFT code for the forces and phonopy 4.13 for the interpolation, with our own scripts for the force constants and sums", "known_error": "In our tests of r²SCAN on insulators without moments, the highest optical frequency at Γ, without any longitudinal shift, was typically 1.3% from the measured one (91 crystals) and the entropy at 298 K 1.2% (62), with nine in ten within about 6 and 4%, but one soft polar mode was 30% too low."}, "notes": ["The force constants are from frozen waves at 10 distinct wavevectors, on a superlattice that is at least 14 Å across.", "The LO–TO splitting is from Born charges and ε∞ found by perturbation theory with r²SCAN.", "The optical frequencies at Γ are without the shift of the longitudinal modes.", "The sums over the modes are given whether or not the crystal survives to each temperature, and leave out anharmonicity and thermal expansion.", "An instability between the calculated wavevectors could be missed, as could a weak one to a uniform strain.", "The Debye temperature is that of a Debye spectrum with the same mean frequency, and can lie far from the usual one, which rests on the sound waves.", "The dispersion's lines are in the reciprocal axes of the conventional cell, and run from Γ up to the wave that doubles the primitive cell. A point with * is interpolated, which is least sure for the lowest branches, and can make a real mode imaginary. At ζ = 0 the longitudinal modes have their shift for that direction.", "Wavevectors q are in the reciprocal axes of the conventional cell.", "The values leave out spin–orbit coupling.", "The remaining notes are on the crystal's structure and ground state.", "A crystal with this formula and space group has been made, but this one began from another, predicted structure, and needn't have the same arrangement of atoms.", "The gap in r²SCAN is typically 20 to 30% too narrow, by our tests."], "values": {"has_imaginary_modes": false, "highest_frequency_cm-1": 797, "optical_frequencies_at_gamma_cm-1": [81, 102, 104, 109, 112, 118, 121, 125, 131, 135, 137, 141, 150, 167, 187, 192, 200, 207, 214, 222, 239, 244, 244, 248, 259, 260, 269, 272, 291, 293, 298, 308, 308, 336, 347, 347, 360, 366, 375, 392, 394, 394, 426, 446, 473, 475, 504, 509, 510, 515, 533, 534, 540, 543, 558, 567, 580, 585, 602, 603, 620, 649, 659, 663, 668, 731, 768, 780, 792], "highest_longitudinal_frequency_at_gamma_cm-1": 797, "frequencies_at_zone_boundary_cm-1": {"q = (0, 0, 1/2)": [46, 46, 59, 59, 100, 100, 115, 115, 125, 125, 129, 129, 129, 129, 144, 144, 155, 155, 192, 192, 229, 229, 241, 241, 242, 242, 251, 251, 260, 260, 279, 279, 304, 304, 327, 327, 344, 344, 363, 363, 379, 379, 409, 409, 414, 414, 468, 468, 498, 498, 506, 506, 541, 541, 543, 543, 561, 561, 593, 593, 596, 596, 609, 609, 655, 655, 667, 667, 774, 774, 793, 793], "q = (0, 1/2, 0)": [85, 85, 90, 90, 111, 111, 113, 113, 141, 141, 143, 143, 163, 163, 171, 171, 192, 192, 203, 203, 204, 204, 219, 219, 229, 229, 243, 243, 283, 283, 294, 294, 301, 301, 337, 337, 369, 369, 387, 387, 418, 418, 444, 444, 457, 457, 462, 462, 478, 478, 488, 488, 500, 500, 535, 535, 542, 542, 571, 571, 625, 625, 635, 635, 648, 648, 655, 655, 746, 746, 780, 780], "q = (1/2, 0, 1/2)": [89, 89, 89, 89, 109, 109, 109, 109, 136, 136, 136, 136, 179, 179, 179, 179, 191, 191, 191, 191, 209, 209, 209, 209, 242, 242, 242, 242, 300, 300, 300, 300, 328, 328, 328, 328, 375, 375, 375, 375, 384, 384, 384, 384, 469, 469, 469, 469, 489, 489, 489, 489, 518, 518, 518, 518, 561, 561, 561, 561, 577, 577, 577, 577, 725, 725, 725, 725, 742, 742, 742, 742], "q = (1/2, 0, 0)": [93, 93, 100, 100, 101, 101, 111, 111, 119, 119, 145, 145, 168, 168, 182, 182, 192, 192, 200, 200, 203, 203, 212, 212, 244, 244, 248, 248, 295, 295, 311, 311, 328, 328, 329, 329, 331, 331, 369, 369, 389, 389, 429, 429, 453, 453, 473, 473, 483, 483, 495, 495, 515, 515, 522, 522, 546, 546, 565, 565, 574, 574, 589, 589, 722, 722, 726, 726, 736, 736, 751, 751], "q = (0, 1/2, 1/2)": [93, 93, 93, 93, 111, 111, 111, 111, 135, 135, 135, 135, 171, 171, 171, 171, 194, 194, 194, 194, 213, 213, 213, 213, 239, 239, 239, 239, 292, 292, 292, 292, 322, 322, 322, 322, 381, 381, 381, 381, 418, 418, 418, 418, 460, 460, 460, 460, 479, 479, 479, 479, 524, 524, 524, 524, 563, 563, 563, 563, 622, 622, 622, 622, 652, 652, 652, 652, 766, 766, 766, 766], "q = (1/2, 1/2, 0)": [98, 98, 98, 98, 108, 108, 108, 108, 125, 125, 125, 125, 159, 159, 159, 159, 194, 194, 194, 194, 232, 232, 232, 232, 258, 258, 258, 258, 294, 294, 294, 294, 346, 346, 346, 346, 404, 404, 404, 404, 453, 453, 453, 453, 460, 460, 460, 460, 483, 483, 483, 483, 512, 512, 512, 512, 535, 535, 535, 535, 568, 568, 568, 568, 703, 703, 703, 703, 744, 744, 744, 744], "q = (1/2, 1/2, 1/2)": [101, 101, 101, 101, 114, 114, 114, 114, 122, 122, 122, 122, 150, 150, 150, 150, 201, 201, 201, 201, 230, 230, 230, 230, 261, 261, 261, 261, 287, 287, 287, 287, 359, 359, 359, 359, 393, 393, 393, 393, 459, 459, 459, 459, 460, 460, 460, 460, 480, 480, 480, 480, 504, 504, 504, 504, 550, 550, 550, 550, 560, 560, 560, 560, 704, 704, 704, 704, 744, 744, 744, 744]}, "dispersion_cm-1": {"(ζ, 0, 0)": {"ζ = 0": [0, 0, 0, 81, 102, 104, 109, 112, 118, 121, 125, 131, 135, 137, 141, 150, 167, 187, 192, 200, 207, 214, 222, 239, 244, 244, 248, 259, 260, 272, 280, 291, 293, 298, 308, 336, 344, 347, 347, 360, 366, 392, 394, 394, 426, 446, 469, 473, 475, 504, 509, 515, 533, 534, 540, 543, 558, 567, 575, 580, 585, 602, 620, 649, 659, 661, 668, 731, 735, 768, 780, 792], "ζ = 1/4*": [53, 59, 89, 96, 100, 105, 112, 118, 126, 130, 134, 134, 140, 150, 150, 160, 170, 178, 187, 197, 209, 227, 228, 234, 235, 247, 252, 265, 266, 283, 300, 310, 312, 313, 324, 328, 339, 348, 363, 370, 371, 383, 389, 400, 419, 460, 462, 478, 482, 494, 496, 512, 529, 532, 536, 541, 541, 556, 568, 576, 579, 598, 606, 609, 661, 701, 704, 731, 737, 762, 765, 774], "ζ = 1/2": [93, 93, 100, 100, 101, 101, 111, 111, 119, 119, 145, 145, 168, 168, 182, 182, 192, 192, 200, 200, 203, 203, 212, 212, 244, 244, 248, 248, 295, 295, 311, 311, 328, 328, 329, 329, 331, 331, 369, 369, 389, 389, 429, 429, 453, 453, 473, 473, 483, 483, 495, 495, 515, 515, 522, 522, 546, 546, 565, 565, 574, 574, 589, 589, 722, 722, 726, 726, 736, 736, 751, 751]}, "(0, ζ, 0)": {"ζ = 0": [0, 0, 0, 81, 102, 104, 109, 112, 118, 121, 125, 131, 135, 137, 141, 150, 167, 187, 192, 200, 207, 214, 222, 239, 244, 248, 252, 259, 260, 269, 272, 291, 293, 303, 308, 308, 336, 347, 347, 366, 375, 392, 394, 394, 426, 444, 464, 475, 504, 509, 510, 515, 533, 534, 540, 543, 558, 567, 580, 585, 602, 603, 620, 649, 652, 659, 663, 668, 731, 768, 780, 797], "ζ = 1/4*": [42, 49, 87, 102, 106, 113, 113, 118, 121, 121, 127, 139, 147, 148, 150, 173, 177, 189, 196, 196, 203, 206, 221, 237, 240, 246, 249, 260, 267, 271, 286, 292, 309, 314, 320, 323, 342, 365, 377, 380, 389, 390, 402, 410, 423, 448, 466, 482, 484, 498, 511, 517, 520, 521, 525, 534, 557, 564, 564, 579, 611, 619, 624, 639, 652, 652, 661, 664, 734, 761, 780, 789], "ζ = 1/2": [85, 85, 90, 90, 111, 111, 113, 113, 141, 141, 143, 143, 163, 163, 171, 171, 192, 192, 203, 203, 204, 204, 219, 219, 229, 229, 243, 243, 283, 283, 294, 294, 301, 301, 337, 337, 369, 369, 387, 387, 418, 418, 444, 444, 457, 457, 462, 462, 478, 478, 488, 488, 500, 500, 535, 535, 542, 542, 571, 571, 625, 625, 635, 635, 648, 648, 655, 655, 746, 746, 780, 780]}, "(0, 0, ζ)": {"ζ = 0": [0, 0, 0, 81, 102, 104, 109, 112, 118, 121, 125, 131, 135, 137, 141, 150, 167, 187, 192, 200, 207, 214, 226, 239, 244, 244, 248, 260, 260, 269, 272, 293, 298, 308, 308, 336, 336, 347, 360, 366, 375, 392, 394, 394, 426, 446, 464, 473, 475, 509, 510, 515, 533, 534, 540, 543, 558, 562, 580, 585, 602, 603, 617, 620, 649, 659, 663, 668, 768, 780, 792, 795], "ζ = 1/4*": [23, 31, 50, 69, 85, 113, 113, 119, 120, 123, 126, 133, 133, 138, 142, 146, 149, 176, 188, 197, 222, 225, 227, 240, 243, 245, 252, 255, 259, 267, 273, 289, 297, 307, 317, 334, 338, 347, 361, 365, 375, 390, 398, 399, 420, 434, 465, 471, 485, 507, 508, 509, 537, 538, 542, 544, 559, 562, 583, 588, 600, 604, 612, 615, 651, 658, 665, 668, 770, 779, 793, 794], "ζ = 1/2": [46, 46, 59, 59, 100, 100, 115, 115, 125, 125, 129, 129, 129, 129, 144, 144, 155, 155, 192, 192, 229, 229, 241, 241, 242, 242, 251, 251, 260, 260, 279, 279, 304, 304, 327, 327, 344, 344, 363, 363, 379, 379, 409, 409, 414, 414, 468, 468, 498, 498, 506, 506, 541, 541, 543, 543, 561, 561, 593, 593, 596, 596, 609, 609, 655, 655, 667, 667, 774, 774, 793, 793]}}, "density_of_states": {"bin_width_cm-1": 40, "percent_of_modes": [0, 2, 9, 9, 8, 7, 5, 6, 6, 6, 5, 5, 7, 7, 6, 2, 2, 3, 3, 2]}, "mean_frequency_cm-1": 368, "mean_frequency_by_element_cm-1": {"Hf": 168, "O": 467}, "debye_temperature_of_the_mean_frequency_K": 705, "widest_gap_cm-1": 0, "zero_point_energy_meV_per_atom": 68.4, "vibrational_free_energy_meV_per_atom": {"50 K": 68, "100 K": 67, "200 K": 58, "298 K": 43, "600 K": -41, "1000 K": -208}, "vibrational_entropy_J_per_K_mol_atoms": {"50 K": 1.1, "100 K": 4.4, "200 K": 12.0, "298 K": 18.8, "600 K": 33.6, "1000 K": 45.7}, "isochoric_heat_capacity_J_per_K_mol_atoms": {"50 K": 2.7, "100 K": 7.5, "200 K": 14.7, "298 K": 18.8, "600 K": 23.0, "1000 K": 24.2}, "isochoric_specific_heat_at_298_K_J_per_g_K": 0.268, "mean_on_site_force_constant_N_per_m": {"Hf": 374, "O": 230}, "rms_displacement_along_one_axis_at_298_K_Å": {"Hf": 0.052, "O": 0.07}, "rms_displacement_along_one_axis_at_0_K_Å": {"Hf": 0.026, "O": 0.052}, "rms_displacement_by_axis_at_298_K_Å": {"Hf": {"a": 0.051, "b": 0.052, "c": 0.052}, "O": {"a": 0.072, "b": 0.071, "c": 0.066}}}, "measured": ["Measured on HfO2 (P21/c): Debye temperature 484 K (polycrystal, from elastic constants, from sonic-resonance elastic moduli).", "Measured on HfO2 (phase not stated): heat capacity 59.1 J/(mol K).", "Measured on HfO2 (phase not stated): heat capacity 60.3 J/(mol K), or 20.1 J/(K·mol of atoms) (298 K).", "Measured on HfO2 (phase not stated): heat capacity 60.27 J/(mol K).", "Measured on HfO2 (P21/c): highest zone-centre phonon 773 cm⁻¹ (Raman scattering).", "Measured on HfO2 (phase not stated): standard entropy 19.8 J/(K·mol of atoms) (298 K).", "Measured on HfO2 (phase not stated): standard entropy 59.37 J/(mol K) (298 K).", "Measured on HfO2 (monoclinic, P21/c): standard entropy 59 J/(mol K), or 19.7 J/(K·mol of atoms)."], "structure": {"cell": {"a": 5.162, "b": 5.293, "c": 10.143}, "sites": [["Hf", "8c", 0.041, 0.1575, 0.138], ["O", "8c", 0.1716, 0.6642, 0.5329], ["O", "8c", 0.2471, 0.5878, 0.7761]], "relaxed_in": "r²SCAN", "starting_structure": "a calculated one from the Materials Project"}, "ground_state": {"method": "r²SCAN", "program": "dft", "energy_above_hull_meV_per_atom": 10, "magnetic_order": "none"}, "notes_on_the_results": {"notes": ["The zone's boundary is listed only where a wave doubles the cell. The softest mode there has 85% of its kinetic energy on Hf and 15% on O, and moves the atoms mostly along b.", "The spectrum has no gap wider than 6 cm⁻¹.", "The remaining notes are on the crystal's structure and ground state.", "The crystal lies 10 meV per atom above another structure of this formula, a measured one (COD 1528988) in space group P2_1/c."]}, "run_times": {"this_property": ["r²SCAN single point (24 atoms, 64 k-points): 25 s on 4 vCPUs (AMD EPYC).", "r²SCAN single point, 82 runs: from 16 s (24 atoms, 64 k-points) to 75 s (48 atoms, 32 k-points) on 16 vCPUs (AMD EPYC), summing to 55 min.", "r²SCAN single point, 36 runs (96 atoms, 16 k-points): 54 s to 2.7 min each on 16 vCPUs, summing to 47 min.", "r²SCAN DFPT permittivity and Born charges with their ground state (24 atoms, 36 k-points, further k-points of its own for the field's response): 36 s on 16 vCPUs (AMD EPYC).", "phonopy, phonon spectrum and thermal properties from given force constants (24 atoms): 9 s on 4 vCPUs (Intel Xeon).", "phonopy, phonon density of states from given force constants (24 atoms): 2 s on 4 vCPUs (Intel Xeon).", "phonopy, phonon dispersion from given force constants (24 atoms): 2 s on 4 vCPUs (Intel Xeon).", "Together these used 27 vCPU-hours."]}}